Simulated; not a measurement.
{"film": "Ru", "face": "Ru(0001)", "precursor": "Ru(MeCp)2", "co_reactants": ["H2"], "abbreviations": {"MeCpH": "1-methylcyclopentadiene, C6H8", "MeCp": "methylcyclopentadienyl, C6H7"}, "about": "A calculated cycle of thermal atomic layer deposition (ALD), in growth on one face of the film itself, so it says nothing of nucleation on another material. Its values are calculated, and use a measurement only where they say so. The precursor and the process may never have been tried, and volatility wasn't calculated. * marks an adsorbed species, (g) a gas and (s) a solid. Formulas show which atoms are joined, and no multiple bonds.", "caveat": "In rev-vdW-DF2's tests of this slab with Cl, CO and an adatom, a finer k-mesh than the energies' moved an energy of adsorption by up to 0.01 eV (0.5%), a wider cell (where the site was the same) by 0.01 eV (0.6%), and more held layers by 0.07 eV (3.3%), where the percentages are of those energies' mean size.", "series": ["Thermal ALD on Ru(0001) with H2, in which the metal's precursor changes", "Thermal ALD on Ru(0001) from Ru(MeCp)2, in which the co-reactant changes", "Thermal ALD from Ru(MeCp)2 and H2, in which the film or its face changes"], "conditions": "Ru(MeCp)2 at 10 Pa for 2 s, then H2 at 100 Pa for 10 s, each followed by 5 s in vacuum.", "method": {"slab": "The slab was cut from the crystal at rev-vdW-DF2's lattice (a = 2.711, c = 4.276 Å), and is 6.4 Å thick, with its lowest 50% of atoms held.", "dft": "Plane-wave PAW DFT in our DFT code. Each adsorbed fragment and each step was calculated alone on a slab about 11 to 14 Å wide. Learned potentials proposed poses and paths, and rev-vdW-DF2 gave the structures and the adsorbates' harmonic vibrations. r²SCAN+rVV10, optB88-vdW and RPBE are single points on those. optB88-vdW is close kin to rev-vdW-DF2, so their agreement shows little. RPBE has no dispersion, and can leave a molecule unbound on those structures, which acts as a false barrier to its landing, so its kinetics means little for bulky precursors.", "network": "The steps were listed by rule: the loss of each ligand, the scissions of small fragments, chosen transfers of H and of ligands, and the ways to volatile products. A step outside that list may be faster. A metal complex or silane that any of our cycles doses is taken only in the pose in which it lands, even where a step makes it on the face. Some have a form that is lower by 0.2 to about 2 eV, so such a step can be far too slow. A larger ligand breaks down only by the one or two routes that a rough search with the learned potential PET-MAD found easiest, and takes H in one order. That choice matters: for one Ru precursor, adding other cycles' carbon fragments cut the growth 7 to 600 times, and the precursor's own deposition thousands of times.", "rates": "Harmonic transition-state theory, on the adsorbates' own modes less a saddle's lowest, with those under 50 cm⁻¹ raised to that, and ideal gases with their full entropy. There's no tunnelling, and equivalent paths count once. Diffusion and a molecule's landing in its adsorbed state are assumed to have no barrier. An atom joins or leaves a solid, with no barrier, as a bare adatom. On a flat face a lone one usually lies well above the solid, so the last ligand may leave more easily at a real step or island. A metal atom can also do so with one of the face's O, as at a kink, and in a further run with one halogen. Either can give etching, which may or may not be real. Where DFT's layers of a compound film's own elements, or of Al or Zn, gather into islands, atoms also pass straight between those and the solids, which can speed etching as well as growth, though a step's values are a lone adatom's. Other atoms first have to leave theirs.", "simulation": "Our own mean-field rate equations, with 15 sites a nm² and nothing fitted to measurements, ran from the clean face for up to 100 cycles. Residues can go on building up for thousands, so even a growth that isn't marked as still changing may later fall, or stop. By-products never return, one with a metal, Si or B but no C or H leaves no faster than its vapour pressure in that functional allows (where it isn't also a reactant, and the calculated solids and 100 Pa of O2 can make it up; RPBE's is often many powers of ten above the others', and can give false etching), and the face keeps its structure. In a cycle, residues stay on top and block the face, and a solid that their chemical potentials favour is only noted. The precursor was also run by itself, on the steps that all its cycles on this face share, and once more with its metal's carbides, nitrides, oxides and phosphides free to grow and one atomic layer of the film within reach. Any carbon of its own can also become graphite, with no barrier, in a third such run, and in no other. In those three its own O, and its N except on a nitride, are crowded as its other fragments are. No other solid has a surface of its own, so the model can miss the growth of an oxide that ends a real window. The cycles ended sooner only where they repeated exactly, or were very slow to integrate. Any others are marked as still changing if their deposit varied by over 5% plus 0.005 atoms a nm² in the last 30, unless they swing. A swing's mean can depend on the time steps. Bare foreign adatoms that are under 1e-20 a site name no solid, unless the face also holds islands of them, or bare carbon chains.", "crowding": "A fragment's binding weakens as in DFT's layers of it, or of one with the same two or more atoms other than H, and steeply beyond the densest, which a small cell can make too sharp for a large ligand. Any other, and NH3, is raised by the layer's spreading pressure times its van der Waals footprint, and if it's volatile by at most its binding. Any attraction in DFT's layers is left out, unless single atoms gather into islands. A gas with a calculated vapour pressure counts as volatile above 1e-4 Pa, a sharp switch that can itself start or stop the growth. Only this cycle's own layers lend their curves, so another cycle on this face may crowd the same fragment differently. A molecule that may lie on top of the layer takes almost no room, so one that evaporates slowly can pile up past a layer. A metal complex's saddle is raised as its reactants are, and any other by the mean of its two sides. There are no hydrogen bonds between unlike species, so NH3 and H2O are hindered too much. In 5678 of our rev-vdW-DF2 calculations of a fragment or a saddle in a layer of another, made after this rule was chosen, the mean rise was 0.52 eV, and 0.80 eV by this rule, whose mean error was 0.50 eV (77% of the rises' mean size). 40% of those layers were of O, CO, Cl or F, and 75% on pure metals. A full layer can jam, since a step's products need their whole size in it, which can give a false lack of growth. Growth can be very sensitive to those sizes: making one residue 7% smaller cut one cycle's a hundredfold, and giving fragments that differ only in H their own sizes, in place of one, moved some onsets by over 200 K, in several functionals alike. The model also assumes that H crowds only H, that bare metal atoms crowd only each other, that a co-reactant's own O, N, halogen, Si, B, Al or Zn species crowd only each other (but for O beside a halide or oxide precursor), and that all the rest crowd each other. In DFT's layers those groups do crowd each other. The assumption stands in for a real layer's defects and for reactions on top of it, so the groups' amounts can add up to more than a real face holds. One further run has a single group. Where a layer was calculated in two cells, and its lone fragment binds more strongly in the wider one than in the narrower, that gain is left out, as is any smaller repulsion."}, "checks_against_measurements": ["This model missed our pass mark against published processes (70% of each outcome right, and temperatures within 50 K, better than guessing their median and 75% in order). So did an earlier version, whose cases guided its changes. It ran at its own doses, on flat faces, and is fitted to no case, but wasn't built blind to any. Growth counted, self-limited or not, at any temperature that the paper tried, unless one foreign solid stayed favoured. The figures are rev-vdW-DF2's. Its new cases are too few for a pass. Of 6 processes that grew the metal, it grew it in 3, but all of those are just old cases with one more dose. In 6 that grew an oxide or a nitride, it grew no metal, but nothing else either. For 7 precursors, its temperatures of decomposition were a mean 219 K from the published ones (42% of the absolute temperature; +162 K with its sign), or 120 K (23%; +40 K) if their carbon can become graphite, against 85 K for guessing their median. Many of the published ones are only upper bounds, and one is disputed. On the old cases, which are no test of the changes, it grew the metal in 19 of the 24 that did (RPBE in 4, and rev-vdW-DF2 in 2 if every adsorbate crowds every other), and wrongly in 3 of the 11 that didn't. It was off by 78 K (16%; +58 K) in 18 lowest reported temperatures of growth, against 47 K for guessing, and by 267 K (50%; +255 K) in 8 of decomposition, or 126 K (24%; +37 K) with graphite, against 86 K. Temperatures outside 50 to 650 °C count as those ends, and without graphite 9 of the 15 precursors didn't decompose below 650 °C. Most of the processes that grew the metal burn the ligands of Ru, Rh or Ir, and none confirms the model's growth from a chloride, or of a silicide or an aluminide.", "Against the tabulated enthalpies of 26 whole reactions of 12 precursors (halides, carbonyls and RuO₄), for each molecule of precursor, the mean absolute error was 1.57 eV (47% of the mean size) in rev-vdW-DF2, 1.59 (47%) in r²SCAN+rVV10, 1.94 (57%) in optB88-vdW and 1.76 (52%) in RPBE. Every one was too far uphill in every method, so the methods' spread doesn't show this error. VASP repeated three of them in all but RPBE, and was a further 0.05 to 0.36 eV uphill (2% to 13% of the error). In rev-vdW-DF2, 93 differences between them of over 0.3 eV (5.1 on average) were 15% off, and 95% had the right sign. So rev-vdW-DF2 missed our pass mark (0.5 eV and 15%). For 3 that burn two precursors' ligands, the mean absolute error was 5.53 eV (8.9% of the mean size) in rev-vdW-DF2, 4.46 (7.1%) in r²SCAN+rVV10, 5.67 (9.1%) in optB88-vdW and 4.88 (7.8%) in RPBE. So rev-vdW-DF2 missed our pass mark (the same).", "Against 15 barriers of small molecules on Ru, Rh, Ir and NiAl, derived from measurements (three are those of functionals that match molecular beams, one of them RPBE), the mean absolute error was 0.41 eV (46% of the mean size) in rev-vdW-DF2, 0.50 (55%) in r²SCAN+rVV10, 0.35 (39%) in optB88-vdW and 0.16 (18%) in RPBE. On average rev-vdW-DF2 put the 7 from the gas 0.56 eV (77%) too low, the 5 splittings on the surface 0.29 eV (31%) too low and the 3 recombinations 0.28 eV (22%) too high. In rev-vdW-DF2, 29 differences between them of over 0.2 eV (0.87 on average) were 58% off, and 86% had the right sign. So rev-vdW-DF2 missed our pass mark (0.2 eV and 25%, with differences under 50% off and 85% right in sign). RPBE met it. Trends between faces are barely tested. No measured case had a halogen, a precursor or a large ligand, or was on Mo or a silicide.", "Against 9 binding energies of H, O and small molecules on Ru, Rh and Ir, derived from measurements, the mean absolute error was 0.33 eV (29% of the mean size) in rev-vdW-DF2, 0.49 (43%) in r²SCAN+rVV10, 0.33 (29%) in optB88-vdW and 0.29 (25%) in RPBE. In rev-vdW-DF2, all of them were too strong. RPBE's error is mostly that of NH₃ and two alkanes, which it binds too weakly or not at all. In rev-vdW-DF2, 7 differences between them of over 0.2 eV (0.61 on average) were 25% off, and 100% had the right sign. So rev-vdW-DF2 missed our pass mark (0.2 eV and 25%, with differences under 50% off and 85% right in sign). Trends between faces are barely tested. No measured case had a halogen, a precursor or a large ligand, or was on Mo or a compound."], "this_network": {"fragments": 51, "steps": {"with a saddle": 63, "with an estimated top": 2}, "layers": 7}, "how_steps_are_given": "Each functional's list is the reaction energy and the barrier (electronic, in eV), and log10 of the rate constant per second at 200, 300 and 400 °C. All are for the bare face, and count from reactants that lie apart, so crowding changes them. A rate is the constant times each reactant's coverage, and a landing's is for one site at its dose's pressure. The bonds and the prefactor are rev-vdW-DF2's, and the prefactor goes with the electronic barrier at 300 °C. The lists of fastest steps rank only scissions, chosen transfers and desorption, and not additions or most other reverse steps, which may be faster.", "cycle": {"simulation": "rev-vdW-DF2's at 450 °C", "outcome": "self-limited growth, with solid C favoured", "its last cycle's balance for each Ru atom, to two figures, without traces but with side reactions, which an endless supply of gas can make huge": "Ru(MeCp)2(g) + 12 H2(g) → Ru(s) + 2.7 C2H4(g) + 6.5 CH4(g)", "route": "One closed route along that cycle's net flows, for one unit of Ru. Others run beside it, so its net reaction needn't be the balance.", "net": {"reaction": "Ru(MeCp)2(g) + 12 H2(g) → Ru(s) + 5/2 C2H4(g) + 7 CH4(g)", "electronic energy, and free energy at 200, 300 and 400 °C with each gas at 1 bar, in eV": {"rev-vdW-DF2": [-6.99, -4.08, -3.84, -3.55], "r²SCAN+rVV10": [-7.9, -5.0, -4.75, -4.46], "optB88-vdW": [-7.09, -4.19, -3.94, -3.65], "RPBE": [-8.25, -5.35, -5.11, -4.82]}, "agreement": "The functionals agree on the sign at 300 °C, where they differ by up to 1.27 eV, or 29% of its mean size.", "by_other_methods": {"about": "Enthalpy at 298 K, partly from measurement. The gases and the solid's free atoms are in each method, in Gaussians, with rev-vdW-DF2's vibrations. The atoms condense by their elements' measured enthalpies of sublimation (CRC Handbook, 2000), and a compound forms from its elements in rev-vdW-DF2. It has no spin–orbit coupling, whose lowering of a heavy atom would put deposition further downhill. No rate or simulation uses it. Against the tabulated enthalpies of 12 reductions of gaseous halides and oxides by H₂, the mean absolute error was 0.46 eV (20% of the mean size) in ωB97M-V, 0.55 (23%) in ωB97M(2) and 0.35 (15%) in CCSD(T). So ωB97M-V missed our pass mark (0.5 eV and 15%). On the 26 reactions by which the slabs' methods were checked, the mean absolute error was 0.72 eV (21% of the mean size) in ωB97M-V, 0.85 (25%) in ωB97M(2) and 0.32 (9.4%) in CCSD(T). On the 3 that burn ligands, the mean absolute error was 1.68 eV (2.7% of the mean size) in ωB97M-V, 1.68 (2.7%) in ωB97M(2) and 0.32 (2.1%) in CCSD(T) (on the 1 that gave a value). No scored case had Rh or Ir.", "enthalpy_at_25_°C_eV": {"CCSD(T)": -5.72, "ωB97M-V": -6.3, "ωB97M(2)": -5.51}}}, "doses": [{"dose": "Ru(MeCp)2", "sum": "Ru(MeCp)2(g) → Ru(s) + 2 CCHCHCHC* + 1/2 CCHCHC* + 7/2 H2(g)", "steps": [{"step": "Ru(MeCp)2(g) → Ru(MeCp)2*", "rev-vdW-DF2": [-1.3, 0.0, 3.7, 3.7, 3.6], "r²SCAN+rVV10": [-1.64, 0.0, 3.7, 3.7, 3.6], "optB88-vdW": [-1.27, 0.0, 3.7, 3.7, 3.6], "RPBE": [0.49, 0.49, -5.9, -4.9, -4.1]}, {"step": "Ru(MeCp)2* → Ru(cyclo[C(CH2)CHCHCHCH])(MeCp)* + H*", "rev-vdW-DF2": [-1.96, 0.43, 9.8, 10.5, 10.9], "r²SCAN+rVV10": [-2.13, 0.41, 10.1, 10.7, 11.1], "optB88-vdW": [-1.8, 0.55, 8.6, 9.5, 10.1], "RPBE": [-0.96, 0.7, 7.0, 8.1, 8.9], "bonds_at_the_saddle": "C–H 1.44 Å", "log10_prefactor": 14.3}, {"step": "Ru(cyclo[C(CH2)CHCHCHCH])(MeCp)* → Ru(MeCp)* + cyclo[C(CH2)CHCHCHCH]*", "rev-vdW-DF2": [0.05, 12.6, 12.7, 12.8], "r²SCAN+rVV10": [-0.92, 0.05, 12.6, 12.7, 12.8], "optB88-vdW": [-0.96, 0.0, 13.0, 13.1, 13.1], "RPBE": [-1.08, 0.11, 12.0, 12.2, 12.4], "bonds_at_the_saddle": "Ru–C 2.47 Å", "log10_prefactor": 13.2}, {"step": "Ru(MeCp)* → Ru(cyclo[C(CH2)CHCHCHCH])* + H*", "rev-vdW-DF2": [-0.07, 0.76, 5.6, 6.7, 7.6], "r²SCAN+rVV10": [-0.21, 0.75, 5.7, 6.8, 7.6], "optB88-vdW": [0.14, 0.87, 4.4, 5.8, 6.7], "RPBE": [0.47, 1.12, 1.8, 3.6, 4.9], "bonds_at_the_saddle": "C–H 1.58 Å", "log10_prefactor": 13.4}, {"step": "Ru(cyclo[C(CH2)CHCHCHCH])* → Ru* + cyclo[C(CH2)CHCHCHCH]*", "note": "Its top is the highest of several saddles.", "rev-vdW-DF2": [-0.51, 0.46, 8.4, 9.2, 9.7], "r²SCAN+rVV10": [-0.44, 0.58, 7.1, 8.1, 8.8], "optB88-vdW": [-0.52, 0.46, 8.4, 9.2, 9.7], "RPBE": [-0.16, 0.91, 3.7, 5.3, 6.4], "bonds_at_the_saddle": "Ru–C 2.29 Å", "log10_prefactor": 13.3}, {"step": "cyclo[C(CH2)CHCHCHCH]* → cyclo[C(CH)CHCHCHCH]* + H*", "times": "2", "rev-vdW-DF2": [0.16, 0.71, 6.9, 7.9, 8.7], "r²SCAN+rVV10": [0.09, 0.68, 7.2, 8.3, 9.0], "optB88-vdW": [0.31, 0.84, 5.5, 6.8, 7.7], "RPBE": [0.31, 0.84, 5.5, 6.8, 7.7], "bonds_at_the_saddle": "C–H 1.62 Å", "log10_prefactor": 14.2}, {"step": "cyclo[C(CH)CHCHCHCH]* → cyclo[C(C)CHCHCHCH]* + H*", "times": "2", "rev-vdW-DF2": [-0.27, 0.37, 10.2, 10.8, 11.1], "r²SCAN+rVV10": [-0.32, 0.36, 10.3, 10.8, 11.2], "optB88-vdW": [-0.22, 0.42, 9.7, 10.3, 10.8], "RPBE": [-0.23, 0.4, 9.9, 10.5, 10.9], "bonds_at_the_saddle": "C–H 1.60 Å", "log10_prefactor": 14.0}, {"step": "cyclo[C(C)CHCHCHCH]* → cyclo[C(C)CCHCHCH]* + H*", "times": "2", "rev-vdW-DF2": [0.26, 0.84, 5.8, 7.1, 8.0], "r²SCAN+rVV10": [0.22, 0.84, 5.8, 7.1, 8.1], "optB88-vdW": [0.33, 0.91, 5.1, 6.5, 7.5], "RPBE": [0.34, 0.91, 5.0, 6.5, 7.5], "bonds_at_the_saddle": "C–H 1.65 Å", "log10_prefactor": 14.5}, {"step": "cyclo[C(C)CCHCHCH]* → CCHCHCHCC*", "times": "2", "rev-vdW-DF2": [-0.43, 0.79, 5.7, 7.2, 8.3], "r²SCAN+rVV10": [-0.51, 0.86, 5.1, 6.7, 7.8], "optB88-vdW": [-0.42, 0.69, 6.8, 8.1, 9.0], "RPBE": [-0.47, 0.46, 9.3, 10.2, 10.8], "bonds_at_the_saddle": "C–C 1.97 Å", "log10_prefactor": 14.2}, {"step": "CCHCHCHCC* → CCHCHCHC* + C*", "times": "2", "rev-vdW-DF2": [-0.71, 0.91, 3.8, 5.5, 6.6], "r²SCAN+rVV10": [-0.85, 1.0, 2.9, 4.7, 6.0], "optB88-vdW": [-0.72, 0.81, 4.9, 6.4, 7.4], "RPBE": [-0.7, 0.65, 6.6, 7.8, 8.6], "bonds_at_the_saddle": "C–C 2.04 Å", "log10_prefactor": 13.5}, {"step": "C* + H* → CH*", "times": "1/2", "rev-vdW-DF2": [-0.05, 0.79, 4.9, 6.4, 7.5], "r²SCAN+rVV10": [0.04, 0.86, 4.2, 5.8, 7.0], "optB88-vdW": [-0.11, 0.79, 5.0, 6.4, 7.5], "RPBE": [-0.12, 0.78, 5.1, 6.6, 7.6], "bonds_at_the_saddle": "C–H 1.62 Å", "log10_prefactor": 13.4}, {"step": "CH* + C* → CHC*", "times": "1/2", "rev-vdW-DF2": [0.3, 1.35, -1.4, 1.1, 2.9], "r²SCAN+rVV10": [0.41, 1.48, -2.8, 0.0, 1.9], "optB88-vdW": [0.32, 1.36, -1.5, 1.1, 2.8], "RPBE": [0.26, 1.31, -0.9, 1.5, 3.2], "bonds_at_the_saddle": "C–C 2.12 Å", "log10_prefactor": 13.0}, {"step": "CHC* + C* → CCHC*", "times": "1/2", "rev-vdW-DF2": [0.33, 1.23, 0.0, 2.3, 3.9], "r²SCAN+rVV10": [0.47, 1.34, -1.1, 1.4, 3.1], "optB88-vdW": [0.3, 1.25, -0.1, 2.2, 3.8], "RPBE": [0.27, 1.23, 0.1, 2.3, 3.9], "bonds_at_the_saddle": "C–C 1.90 Å", "log10_prefactor": 13.1}, {"step": "CCHC* + H* → CHCHC*", "times": "1/2", "rev-vdW-DF2": [-0.09, 0.56, 7.3, 8.3, 9.1], "r²SCAN+rVV10": [-0.06, 0.6, 6.9, 8.0, 8.8], "optB88-vdW": [-0.17, 0.56, 7.3, 8.4, 9.1], "RPBE": [-0.14, 0.56, 7.3, 8.4, 9.1], "bonds_at_the_saddle": "C–H 1.67 Å", "log10_prefactor": 13.3}, {"step": "CHCHC* + C* → CCHCHC*", "times": "1/2", "rev-vdW-DF2": [-0.28, 1.02, 2.0, 3.9, 5.3], "r²SCAN+rVV10": [-0.14, 1.16, 0.5, 2.7, 4.2], "optB88-vdW": [-0.3, 1.04, 1.8, 3.8, 5.1], "RPBE": [-0.34, 1.01, 2.1, 4.0, 5.4], "bonds_at_the_saddle": "C–C 2.00 Å", "log10_prefactor": 12.9}, {"step": "2 H* → H2*, with no saddle by assumption", "times": "7/2", "note": "Many starts of H2* fell apart as they relaxed on the learned potential PET-MAD, so the simulation lets it split and rejoin with no saddle, beside any path that has one. DFT didn't test that.", "reaction_energy_eV": {"rev-vdW-DF2": 0.71, "r²SCAN+rVV10": 0.77, "optB88-vdW": 0.67, "RPBE": 0.66}}, {"step": "H2* → H2(g)", "times": "7/2", "rev-vdW-DF2": [0.52, 0.52, 9.1, 9.9, 10.5], "r²SCAN+rVV10": [0.69, 0.69, 7.3, 8.5, 9.3], "optB88-vdW": [0.44, 0.44, 9.9, 10.6, 11.1], "RPBE": [0.28, 0.28, 11.6, 12.0, 12.3], "log10_prefactor": 14.5}, {"step": "Ru* → Ru(s)", "reaction_energy_eV": {"rev-vdW-DF2": -1.34, "r²SCAN+rVV10": -1.37, "optB88-vdW": -1.26, "RPBE": -1.24}}]}, {"dose": "H2", "sum": "2 CCHCHCHC* + 1/2 CCHCHC* + 31/2 H2(g) → 5/2 C2H4(g) + 7 CH4(g)", "steps": [{"step": "CCHCHCHC* → CHCHCHC* + C*", "times": "2", "rev-vdW-DF2": [0.32, 1.68, -4.2, -1.2, 0.9], "r²SCAN+rVV10": [0.22, 1.73, -4.7, -1.6, 0.6], "optB88-vdW": [0.41, 1.66, -4.0, -1.0, 1.1], "RPBE": [0.42, 1.67, -4.1, -1.1, 1.0], "bonds_at_the_saddle": "C–C 2.26 Å", "log10_prefactor": 13.6}, {"step": "CHCHCHC* → CHCHC* + CH*", "times": "2", "rev-vdW-DF2": [-0.01, 0.83, 4.5, 6.0, 7.0], "r²SCAN+rVV10": [-0.1, 0.87, 4.0, 5.6, 6.7], "optB88-vdW": [-0.03, 0.85, 4.3, 5.8, 6.9], "RPBE": [0.0, 0.84, 4.3, 5.9, 7.0], "bonds_at_the_saddle": "C–C 1.91 Å", "log10_prefactor": 13.3}, {"step": "CCHCHC* → CHCHC* + C*", "times": "1/2", "rev-vdW-DF2": [0.28, 1.3, -0.4, 1.9, 3.6], "r²SCAN+rVV10": [0.14, 1.3, -0.4, 2.0, 3.6], "optB88-vdW": [0.3, 1.33, -0.7, 1.7, 3.4], "RPBE": [0.34, 1.35, -1.0, 1.5, 3.2], "bonds_at_the_saddle": "C–C 2.00 Å", "log10_prefactor": 13.4}, {"step": "CHCHC* → CCHC* + H*", "times": "5/2", "rev-vdW-DF2": [0.09, 0.65, 7.6, 8.6, 9.3], "r²SCAN+rVV10": [0.06, 0.66, 7.5, 8.5, 9.2], "optB88-vdW": [0.17, 0.73, 6.7, 7.9, 8.7], "RPBE": [0.14, 0.7, 7.0, 8.1, 8.9], "bonds_at_the_saddle": "C–H 1.67 Å", "log10_prefactor": 14.3}, {"step": "CCHC* → CHC* + C*", "times": "5/2", "rev-vdW-DF2": [-0.33, 0.91, 4.3, 5.9, 7.1], "r²SCAN+rVV10": [-0.47, 0.86, 4.7, 6.3, 7.4], "optB88-vdW": [-0.3, 0.95, 3.9, 5.6, 6.8], "RPBE": [-0.27, 0.96, 3.7, 5.5, 6.7], "bonds_at_the_saddle": "C–C 1.90 Å", "log10_prefactor": 13.9}, {"step": "H2(g) → H2*", "times": "31/2", "rev-vdW-DF2": [-0.52, 0.0, 5.8, 5.7, 5.7], "r²SCAN+rVV10": [-0.69, 0.0, 5.8, 5.7, 5.7], "optB88-vdW": [-0.44, 0.0, 5.8, 5.7, 5.7], "RPBE": [-0.28, 0.0, 5.8, 5.7, 5.7]}, {"step": "H2* → 2 H*, with no saddle by assumption", "times": "31/2", "note": "Many starts of H2* fell apart as they relaxed on the learned potential PET-MAD, so the simulation lets it split and rejoin with no saddle, beside any path that has one. DFT didn't test that.", "reaction_energy_eV": {"rev-vdW-DF2": -0.71, "r²SCAN+rVV10": -0.77, "optB88-vdW": -0.67, "RPBE": -0.66}}, {"step": "CHC* + H* → CH2C*", "times": "5/2", "rev-vdW-DF2": [0.1, 0.9, 3.8, 5.4, 6.6], "r²SCAN+rVV10": [0.18, 0.94, 3.3, 5.1, 6.3], "optB88-vdW": [-0.03, 0.91, 3.7, 5.4, 6.6], "RPBE": [-0.05, 0.89, 3.9, 5.6, 6.8], "bonds_at_the_saddle": "C–H 1.48 Å", "log10_prefactor": 13.4}, {"step": "CH2C* + H* → CH2CH*", "times": "5/2", "rev-vdW-DF2": [0.52, 0.62, 6.5, 7.7, 8.5], "r²SCAN+rVV10": [0.57, 0.66, 6.1, 7.3, 8.2], "optB88-vdW": [0.5, 0.62, 6.5, 7.7, 8.5], "RPBE": [0.49, 0.6, 6.7, 7.8, 8.6], "bonds_at_the_saddle": "C–H 1.52 Å", "log10_prefactor": 13.1}, {"step": "CH2CH* + H* → C2H4*", "times": "5/2", "rev-vdW-DF2": [0.31, 0.59, 6.7, 7.9, 8.7], "r²SCAN+rVV10": [0.35, 0.62, 6.4, 7.6, 8.4], "optB88-vdW": [0.27, 0.59, 6.7, 7.9, 8.7], "RPBE": [0.28, 0.58, 6.8, 8.0, 8.7], "bonds_at_the_saddle": "C–H 1.57 Å", "log10_prefactor": 13.1}, {"step": "C2H4* → C2H4(g)", "times": "5/2", "rev-vdW-DF2": [1.45, 1.45, 1.4, 4.1, 6.0], "r²SCAN+rVV10": [1.72, 1.72, -1.5, 1.7, 3.9], "optB88-vdW": [1.28, 1.28, 3.3, 5.6, 7.3], "RPBE": [0.53, 0.53, 11.2, 12.2, 12.9], "log10_prefactor": 16.9}, {"step": "C* + H* → CH*", "times": "5", "values": "as above"}, {"step": "CH* + H* → CH2*", "times": "7", "rev-vdW-DF2": [0.59, 0.66, 6.1, 7.4, 8.2], "r²SCAN+rVV10": [0.65, 0.71, 5.5, 6.9, 7.8], "optB88-vdW": [0.57, 0.66, 6.1, 7.4, 8.2], "RPBE": [0.55, 0.62, 6.5, 7.7, 8.5], "bonds_at_the_saddle": "C–H 1.50 Å", "log10_prefactor": 13.1}, {"step": "CH2* + H* → CH3*", "times": "7", "rev-vdW-DF2": [0.19, 0.63, 6.2, 7.4, 8.3], "r²SCAN+rVV10": [0.24, 0.67, 5.7, 7.0, 7.9], "optB88-vdW": [0.13, 0.62, 6.3, 7.5, 8.4], "RPBE": [0.12, 0.6, 6.5, 7.7, 8.5], "bonds_at_the_saddle": "C–H 1.59 Å", "log10_prefactor": 12.9}, {"step": "CH3* + H* → CH4*", "times": "7", "rev-vdW-DF2": [0.52, 1.16, 1.8, 4.1, 5.7], "r²SCAN+rVV10": [0.67, 1.28, 0.6, 3.1, 4.8], "optB88-vdW": [0.31, 1.06, 2.9, 5.0, 6.5], "RPBE": [-0.01, 0.96, 4.0, 5.9, 7.2], "bonds_at_the_saddle": "C–H 1.56 Å", "log10_prefactor": 14.3}, {"step": "CH4* → CH4(g)", "times": "7", "rev-vdW-DF2": [0.13, 0.13, 11.4, 11.4, 11.4], "r²SCAN+rVV10": [0.18, 0.18, 10.8, 10.9, 11.0], "optB88-vdW": [0.16, 0.16, 10.9, 11.1, 11.1], "RPBE": [-0.11, 0.0, 13.0, 13.1, 13.1], "log10_prefactor": 12.5}]}]}, "competing_reactions": {"fastest_steps_of_each_reactant_and_ligand": {"Ru(MeCp)2*": [{"step": "Ru(MeCp)2* → Ru(cyclo[C(CH2)CHCHCHCH])(MeCp)* + H*", "values": "as above"}, {"step": "Ru(MeCp)2* → Ru(MeCp)2(g)", "rev-vdW-DF2": [1.3, 1.3, 3.5, 5.9, 7.5], "r²SCAN+rVV10": [1.64, 1.64, -0.1, 2.9, 5.0], "optB88-vdW": [1.27, 1.27, 3.9, 6.2, 7.8], "RPBE": [-0.49, 0.0, 13.0, 13.1, 13.1], "log10_prefactor": 17.3}, {"step": "Ru(MeCp)2* → Ru(MeCp)* + (MeCp)*", "rev-vdW-DF2": [-2.25, 1.23, 0.7, 2.9, 4.4], "r²SCAN+rVV10": [-2.38, 1.26, 0.3, 2.6, 4.1], "optB88-vdW": [-2.24, 1.27, 0.3, 2.5, 4.1], "RPBE": [-1.63, 1.43, -1.4, 1.1, 2.9], "bonds_at_the_saddle": "Ru–C 2.23 Å", "log10_prefactor": 13.7}], "H2*": [{"step": "H2* → 2 H*", "rev-vdW-DF2": [-0.71, 0.04, 13.0, 13.1, 13.1], "r²SCAN+rVV10": [-0.77, 0.02, 13.0, 13.1, 13.1], "optB88-vdW": [-0.67, 0.05, 13.0, 13.1, 13.1], "RPBE": [-0.66, 0.04, 13.0, 13.1, 13.1], "bonds_at_the_saddle": "H–H 1.18 Å", "log10_prefactor": 13.4}, {"step": "H2* → H2(g)", "values": "as above"}], "(MeCp)*": [{"step": "(MeCp)* → cyclo[C(CH2)CHCHCHCH]* + H*", "rev-vdW-DF2": [-0.59, 0.21, 11.7, 11.9, 12.0], "r²SCAN+rVV10": [-0.67, 0.18, 12.0, 12.1, 12.3], "optB88-vdW": [-0.52, 0.29, 10.8, 11.1, 11.4], "RPBE": [-0.42, 0.35, 10.2, 10.7, 11.0], "bonds_at_the_saddle": "C–H 1.46 Å", "log10_prefactor": 13.7}]}, "the_precursor_alone": {"about": "One dose and purge of the precursor on the clean face at 400 °C, in rev-vdW-DF2's simulation.", "gases_given_off_less_taken_up_per_nm2": {"H2(g)": 5.3, "Ru(MeCp)2(g)": -1.5}, "left_on_each_nm2": {"CCHCHCHC*": 2.9, "CCHCHC*": 0.69, "CCHC*": 0.17}, "one_of_its_routes": "Ru(MeCp)2(g) → Ru(s) + 2 CCHCHCHC* + 1/2 CCHCHC* + 7/2 H2(g)", "steps": [{"step": "Ru(MeCp)2(g) → Ru(MeCp)2*", "values": "as above"}, {"step": "Ru(MeCp)2* → Ru(cyclo[C(CH2)CHCHCHCH])(MeCp)* + H*", "values": "as above"}, {"step": "Ru(cyclo[C(CH2)CHCHCHCH])(MeCp)* → Ru(MeCp)* + cyclo[C(CH2)CHCHCHCH]*", "values": "as above"}, {"step": "Ru(MeCp)* → Ru(cyclo[C(CH2)CHCHCHCH])* + H*", "values": "as above"}, {"step": "Ru(cyclo[C(CH2)CHCHCHCH])* → Ru* + cyclo[C(CH2)CHCHCHCH]*", "values": "as above"}, {"step": "cyclo[C(CH2)CHCHCHCH]* → cyclo[C(CH)CHCHCHCH]* + H*", "times": "2", "values": "as above"}, {"step": "cyclo[C(CH)CHCHCHCH]* → cyclo[C(C)CHCHCHCH]* + H*", "times": "2", "values": "as above"}, {"step": "cyclo[C(C)CHCHCHCH]* → cyclo[C(C)CCHCHCH]* + H*", "times": "2", "values": "as above"}, {"step": "cyclo[C(C)CCHCHCH]* → CCHCHCHCC*", "times": "2", "values": "as above"}, {"step": "CCHCHCHCC* → CCHCHCHC* + C*", "times": "2", "values": "as above"}, {"step": "C* + H* → CH*", "times": "1/2", "values": "as above"}, {"step": "CH* + C* → CHC*", "times": "1/2", "values": "as above"}, {"step": "CHC* + C* → CCHC*", "times": "1/2", "values": "as above"}, {"step": "CCHC* + H* → CHCHC*", "times": "1/2", "values": "as above"}, {"step": "CHCHC* + C* → CCHCHC*", "times": "1/2", "values": "as above"}, {"step": "2 H* → H2*, with no saddle by assumption", "times": "7/2", "values": "as above"}, {"step": "H2* → H2(g)", "times": "7/2", "values": "as above"}, {"step": "Ru* → Ru(s)", "values": "as above"}]}, "by_thermodynamics": {"about": "Each reactant's most favourable overall reaction by itself or with the film, whatever its rate, among the calculated solids and this network's gases, by rev-vdW-DF2's free energy at 300 °C.", "Ru(MeCp)2": {"reaction": "Ru(MeCp)2(g) → Ru(s) + 17/2 C(s) + 7/2 CH4(g)", "electronic energy, and free energy at 200, 300 and 400 °C with each gas at 1 bar, in eV": {"rev-vdW-DF2": [-4.5, -6.02, -6.3, -6.57], "r²SCAN+rVV10": [-4.58, -6.1, -6.38, -6.65], "optB88-vdW": [-4.69, -6.21, -6.49, -6.76], "RPBE": [-3.43, -4.95, -5.23, -5.5]}, "agreement": "The functionals agree on the sign at 300 °C, where they differ by up to 1.26 eV, or 21% of its mean size."}, "H2": "none"}, "decomposition_in_the_gas": {"method": "Single points in Gaussian bases in our DFT code, on PBE0-D3(BJ) structures, for the single steps that a search with the learned potential OrbMol-v2 found likeliest. Saddles have transition-state theory's rates, and bonds that break without one a ceiling, from rejoining at every collision. The rates are for 10 Pa of the vapour in 100 Pa of N2, and are forward ones alone, so less is lost where the products rejoin. Surfaces, chains and routes of several steps aren't counted, and can be far faster. Against 5 measured rates of silanes' and aluminium alkyls' eliminations at high pressure, the rates were off by a mean factor of 18.1 in ωB97M-V, 19.8 in PBE0-D3(BJ) and 86.0 in r²SCAN-D4. As free-energy barriers, in ωB97M-V, 8 differences between them of over 0.2 eV (0.68 on average) were 29% off, and 100% had the right sign. So ωB97M-V missed our pass mark (tenfold, with differences under 50% off and 85% right in sign). No transition metal's rate was checked, nor the slowing at low pressure. These rates aren't in the simulation.", "Ru(MeCp)2": {"fastest_at_400_°C": "Ru(MeCp)2 → Ru(cyclo[C(CH2)CHCHCHCH])(MeCp) + H", "log10 of a ceiling on the calculated channels' forward rate per second at 200, 300 and 400 °C": {"ωB97M-V": [-26.0, -18.5, -13.2], "PBE0-D3(BJ)": [-24.1, -16.9, -11.9], "r²SCAN-D4": [-22.9, -16.0, -11.0], "ωB97M(2)": [-25.9, -18.4, -13.2], "CCSD(T)": [-25.8, -18.4, -13.1]}}, "H2": {"fastest_at_400_°C": "H2 → 2 H", "log10 of a ceiling on the calculated channels' forward rate per second at 200, 300 and 400 °C": {"ωB97M-V": [-39.8, -31.6, -25.8], "PBE0-D3(BJ)": [-38.0, -30.1, -24.5], "r²SCAN-D4": [-39.4, -31.3, -25.6], "ωB97M(2)": [-39.8, -31.6, -25.8], "CCSD(T)": [-40.2, -31.9, -26.1]}}}}, "simulated_growth": {"about": "Simulated every 25 °C. Growth is the metal's atoms a nm² in the last cycle, and counts from 0.15. It's unlimited, as in chemical vapour deposition, if it's over 30 or if a dose of the precursor by itself still deposits over a quarter as much after 200 to 1,900 s of it, on the shared steps, which lack any traps or routes that this cycle's add. That deposit may then still be changing, by tenfold or more. What one reactant deposits otherwise is named at about that share, and etching is a net loss of the metal. Such rates assume an endless supply of gas. Self-limited growth needn't be saturated, since the cycle may clear the residues that stop a reactant by itself. A window is where growth is self-limited, the metal's share of the deposit is within 9 at.% of the film's, the precursor doesn't go on depositing with its residues, and no foreign solid is named. One is named only if it's favoured at the end of every dose (in unlimited growth, of the precursor's), among the elements and the incomplete set of compounds, nearly all binary, that were calculated. The face also has to hold over one atom a nm² of each of its foreign elements, even if only in whole ligands, so a solid may be favoured within a window too. Of several, the one that gains most for each of its atoms is named, though another may be more stable. All four functionals put every checked deposition from a halide, a carbonyl or RuO4 too far uphill, by about half of its enthalpy's mean size, so a lack of growth, or etching, may be false even where they agree.", "doubt": "The precursor's carbon has no sink in the model's main runs, so any that stays shuts the face, and limits the growth by assumption. A lack of deposition by the precursor alone, or a window's upper end, is therefore no sign that it's stable. In the other limit, if its carbon can also become graphite with no barrier, which may be too easy, the precursor alone first goes on depositing at 375 °C in rev-vdW-DF2. Only bare C atoms and chains become graphite, so any other fragments can jam the face, and delay that by over 100 K.", "rev-vdW-DF2": {"outcomes": {"50 to 425 °C": "no growth of Ru, with solid C favoured", "450 to 650 °C": "self-limited growth, with solid C favoured"}, "°C": [100, 150, 200, 250, 300, 350, 400], "Ru in a cycle": [0, 0, 0, 0, 0, 0.011, 0.095], "Ru from the precursor alone, with no sink for its carbon": [0, 0, 0, 0, 0, 0, 0], "Ru from the precursor alone, if its residues can form solids, and its carbon graphite, with no barrier": [0, 0, 0, 0, 0, 0, 1.8], "C left in broken ligands by its first dose": [16, 17, 18, 18, 18, 18, 18], "at_400_°C_where_the_cycles_give_no_growth": {"left_on_each_nm2": {"CCHCHC*": 1.8, "CCHCHCHC*": 1.4, "CCHC*": 0.6, "C*": 0.35}, "most_limiting_step": "CH3* + H* → CH4*, in the dose and purge of H2. Its barrier on the bare face is 1.16 eV. Made ten times faster both ways, it raises the growth a few cycles later from 0.095 to 0.85, the most of 14 tried that pile up no residue. Over the last 20 of 200 more cycles the mean growth is 0.85 with that haste, and 0.095 without."}}, "r²SCAN+rVV10": {"outcomes": {"50 to 350 °C": "no growth of Ru, with solid C favoured", "375 to 650 °C": "self-limited growth, with solid C favoured"}, "°C": [100, 150, 200, 250, 300, 350, 400], "Ru in a cycle": [0, 0, 0, 0, 0, 0, 0.53], "Ru from the precursor alone, with no sink for its carbon": [0, 0, 0, 0, 0, 0, 0], "Ru from the precursor alone, if its residues can form solids, and its carbon graphite, with no barrier": [0, 0.013, 0, 0, 0, 0, 0], "C left in broken ligands by its first dose": [18, 18, 17, 18, 18, 18, 18], "at_350_°C_where_the_cycles_give_no_growth": {"left_on_each_nm2": {"CCHCHCHC*": 3.6}, "most_limiting_step": "CCHCHCHC* → CHCHCHC* + C*, in the dose and purge of H2. Its barrier on the bare face is 1.73 eV. Made ten times faster both ways, it raises the growth a few cycles later from 0.00025 to 0.0042, the most of 17 tried that pile up no residue. Over the last 20 of 200 more cycles the mean growth is 0.15 with that haste, and 0.00025 without."}}, "optB88-vdW": {"outcomes": {"50 to 400 °C": "no growth of Ru, with solid C favoured", "425 to 650 °C": "self-limited growth, with solid C favoured"}, "°C": [100, 150, 200, 250, 300, 350, 400], "Ru in a cycle": [0, 0, 0, 0, 0, 0.077, 0.14], "Ru from the precursor alone, with no sink for its carbon": [0, 0, 0, 0, 0, 0, 0], "Ru from the precursor alone, if its residues can form solids, and its carbon graphite, with no barrier": [0, 0, 0, 0, 0, 0, 2.2], "C left in broken ligands by its first dose": [16, 16, 17, 18, 18, 18, 17], "at_400_°C_where_the_cycles_give_no_growth": {"left_on_each_nm2": {"CCHCHC*": 1.6, "CCHCHCHC*": 1.3, "C*": 0.81, "CCHC*": 0.36}, "most_limiting_step": "CH3* + H* → CH4*, in the dose and purge of H2. Its barrier on the bare face is 1.06 eV. Made ten times faster both ways, it raises the growth a few cycles later from 0.14 to 0.91, the most of 14 tried that pile up no residue. Over the last 20 of 200 more cycles the mean growth is 0.91 with that haste, and 0.14 without."}}, "RPBE": {"outcomes": {"50 to 650 °C": "no growth of Ru"}, "°C": [100, 150, 200, 250, 300, 350, 400], "Ru in a cycle": [0, 0, 0, 0, 0, 0, 0], "Ru from the precursor alone, with no sink for its carbon": [0, 0, 0, 0, 0, 0, 0], "Ru from the precursor alone, if its residues can form solids, and its carbon graphite, with no barrier": [0, 0, 0, 0, 0, 0, 0], "C left in broken ligands by its first dose": [0, 0, 0, 0, 0, 0, 0], "at_400_°C_where_the_cycles_give_no_growth": {"left_on_each_nm2": {}, "most_limiting_step": "Ru(MeCp)2* → Ru(cyclo[C(CH2)CHCHCHCH])(MeCp)* + H*, in the dose and purge of Ru(MeCp)2. Its barrier on the bare face is 0.70 eV. Made ten times faster both ways, it raises the growth a few cycles later from 1.3e-07 to 1.3e-06, the most of 22 tried that pile up no residue. Over the last 20 of 200 more cycles the mean growth is 1.3e-06 with that haste, and 1.3e-07 without."}}, "rev-vdW-DF2, if every adsorbate crowds every other": {"50 to 475 °C": "no growth of Ru, with solid C favoured", "500 to 650 °C": "self-limited growth, with solid C favoured"}}, "one_simulated_cycle": {"about": "Cycle 5 of rev-vdW-DF2's simulation at 450 °C, on each nm². Only the largest amounts are given.", "doses": [{"dose": "Ru(MeCp)2", "gases_given_off_less_taken_up": {"H2(g)": 0.32, "Ru(MeCp)2(g)": -0.17}, "left_after_its_purge": {"CCHCHC*": 2.9, "CCHCHCHC*": 0.59}}, {"dose": "H2", "gases_given_off_less_taken_up": {"H2(g)": -2.3, "CH4(g)": 1.1, "C2H4(g)": 0.46}, "left_after_its_purge": {"CCHCHC*": 2.2, "CCHC*": 1.2, "C*": 0.62, "CCHCHCHC*": 0.35, "C2*": 0.11}}]}, "simulated_window_up_to_400_°C": {"rev-vdW-DF2": "none", "r²SCAN+rVV10": "none", "optB88-vdW": "none", "RPBE": "none", "agreement": "No functional has one.", "rev-vdW-DF2, if every adsorbate crowds every other": "none", "self-limited growth, without the window's other conditions": {"rev-vdW-DF2": "none", "r²SCAN+rVV10": "375 to 400 °C", "optB88-vdW": "none", "RPBE": "none"}}}